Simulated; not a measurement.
{"formula": "C7H12O2", "space_group": "P2_1", "property": "orbital make-up of the electronic states", "method": {"name": "r²SCAN+rVV10, with Löwdin's projections of the states", "program": "our DFT code", "known_error": "In our tests on 61 crystals, our DFT code and VASP agreed within 0.05 eV on a centre and 1 point on a share nine times in ten, but another choice of orbitals often changes a share by 10 to 60% of itself, and typically moves a centre by 0.1 eV, or by 0.3 for an early metal's d and 0.7 for a metal's p."}, "notes": ["Our DFT code projects the states on free atoms' orbitals, made orthogonal by Löwdin's method, and our own script averages over energy, so counts and shares are approximate.", "A shell's centre is the mean energy of the middle 80% of its filled states, over all its element's atoms, and its marks are the means around their 10% and 90% points. Its count includes its share of the bonds, so a formally empty shell has one too.", "What a shell has below the lowest energy that is counted, as in the 2s bands of N, O and F, is left out, so its count can be short.", "Energies are from the valence-band top, and states are counted down to −12 eV. A shell may have gaps between its marks, so its centre is a mean and needn't be a level. Weight in a distant band can pull a mark far out, and the centre too.", "The shares of the highest filled and the lowest empty state are means over any states that are degenerate with them. Those within 0.3 eV can differ, since a flatter band nearby can outweigh that state.", "The rest of the states lies in shells that aren't named, such as most elements' outer s, or in no orbital, as between the atoms.", "The remaining notes are on the crystal's structure and ground state.", "In a crystal of molecules, the gap in r²SCAN+rVV10 was typically 35 to 45% narrower than by G₀W₀ in our tests."], "structure": {"cell": {"a": 6.585, "b": 7.347, "c": 7.479, "beta": 110.4}, "sites": [["C", "2a", 0.0175, 0, 0.0352], ["C", "2a", 0.0701, 0.4715, 0.3124], ["C", "2a", 0.0934, 0.1032, 0.6587], ["C", "2a", 0.246, 0.9414, 0.0684], ["C", "2a", 0.2856, 0.4807, 0.4743], ["C", "2a", 0.3279, 0.0673, 0.7832], ["C", "2a", 0.3744, 0.0808, 0.9969], ["H", "2a", 0.0077, 0.3322, 0.2942], ["H", "2a", 0.0443, 0.2417, 0.6799], ["H", "2a", 0.079, 0.0918, 0.5088], ["H", "2a", 0.2453, 0.8099, -0.0006], ["H", "2a", 0.2634, 0.4481, 0.6084], ["H", "2a", 0.3203, 0.9219, 0.2219], ["H", "2a", 0.3525, 0.6182, 0.4855], ["H", "2a", 0.3407, 0.2189, 0.035], ["H", "2a", 0.3732, 0.9304, 0.7518], ["H", "2a", 0.4014, 0.3859, 0.4508], ["H", "2a", 0.434, 0.1612, 0.7439], ["H", "2a", 0.4529, 0.556, 0.9281], ["O", "2a", 0.0469, 0.5378, 0.835], ["O", "2a", 0.1238, 0.5167, 0.1428]], "relaxed_in": "r²SCAN+rVV10", "starting_structure": "a measured one from the Crystallography Open Database"}, "values": {"filled_shells": {"C 2p": {"electrons_per_atom": 2.9, "centre_eV": -4.08, "lower_mark_eV": -8.1, "upper_mark_eV": -1.5}, "H 1s": {"electrons_per_atom": 0.7, "centre_eV": -4.2, "lower_mark_eV": -9.3, "upper_mark_eV": -1.5}, "O 2p": {"electrons_per_atom": 4.5, "centre_eV": -3.17, "lower_mark_eV": -7.9, "upper_mark_eV": -0.3}}, "shares_within_0.3_eV_of_the_valence_band_top_percent": {"O 2p": 74, "C 2p": 18, "H 1s": 5, "the rest": 3}, "shares_within_0.3_eV_of_the_conduction_band_bottom_percent": {"C 2p": 54, "O 2p": 32, "H 1s": 6, "the rest": 8}, "shares_of_the_highest_filled_state_percent": {"O 2p": 74, "C 2p": 19, "H 1s": 5, "the rest": 3}, "shares_of_the_lowest_empty_state_percent": {"C 2p": 52, "O 2p": 33, "H 1s": 7, "the rest": 8}}, "ground_state": {"method": "r²SCAN+rVV10", "program": "our DFT code", "energy_above_hull_meV_per_atom": 109, "magnetic_order": "none"}, "notes_on_the_results": {"notes": ["The remaining notes are on the crystal's structure and ground state.", "Its volume ends 7% smaller than in the measured structure from which it began. The calculation leaves out thermal and zero-point expansion."]}, "run_times": {"this_property": ["Our DFT code, r²SCAN+rVV10 single point with density of states (42 atoms, 4×4×4 k-mesh, 576-point k-mesh for the density of states): 83 s on 16 vCPUs (AMD EPYC)."]}}